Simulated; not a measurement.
{"formula": "CuCrO2", "space_group": "R-3m", "property": "the optical frequencies, with the atoms that move in each", "method": {"name": "lattice dynamics at Γ, starting from the crystal as relaxed in LAK", "program": "VASP 6.6.1", "run_in": "LAK", "as_run": ["VASP calculated the vibrations at Γ from displacements in LAK, for the relaxed crystal, in its magnetic order."], "in_general": "The harmonic frequencies at the zone centre of the primitive cell are calculated in the ground state's own method and magnetic order, for a metal or an insulator. They leave out the longitudinal shift, anharmonicity and the rest of the zone, so they can't show that a crystal is stable. Against 15 or more crystals' measurements, r²SCAN's and HSE06's highest frequency was typically 2 or 3% off, more if soft. Our DFT code gives the force constants, or VASP the forces on displaced atoms, from which our own scripts take them. The scripts impose the crystal's symmetry and the acoustic sum rule, and find the modes."}, "notes": ["VASP calculated the vibrations at Γ from displacements in LAK, for the relaxed crystal, in its magnetic order."], "values": {"lowest_optical_vibration_at_Γ_in_cm⁻¹": 145, "highest_vibration_at_Γ_without_the_longitudinal_shift_in_cm⁻¹": 685}, "structure": {"cell": {"a": 3.03, "c": 17.208}, "sites": [["Cu", "3a", 0, 0, 0], ["Cr", "3b", 0, 0, 0.5], ["O", "6c", 0, 0, 0.1085]], "relaxed_in": "LAK", "starting_structure": "a measured one from the Crystallography Open Database"}, "notes_on_the_results": {"notes": ["Optical vibrations at Γ in cm⁻¹, each with the element that has the largest share of its kinetic energy: 145 (×2, 56% Cu), 368 (51% Cr), 456 (×2, 100% O), 492 (×2, 68% O), 654 (78% O), 685 (100% O). In a polar crystal these are the transverse frequencies.", "Each element's frequency in cm⁻¹, if one of its atoms moved in every primitive cell, all in step, with the other atoms held, as a root mean square over sites and directions: Cu 207, Cr 313 and O 509. That leaves out the forces between an atom and its own copies, the nearest 3.0 Å away, so an atom that moved alone could be far faster. The root mean square of all the frequencies at Γ, with the three acoustic ones as zero, is 406 cm⁻¹."]}, "run_times": {"this_calculation": ["VASP, LAK forces in one displaced cell for Γ phonons, 6 runs (4 atoms, 432 k-points, spin-polarised): 72 s to 1.9 min each on 16 vCPUs, summing to 8.3 min."]}}